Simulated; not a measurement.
{"step": "chain-C6* → CCCCC* + C*", "abbreviations": {"chain-C6": "a chain of bare carbon atoms, C6"}, "face": "Al₃Sc(111)", "about": "Part of a survey of atoms and small clusters of C, B, Si and P, some with N or O, which a precursor or co-reactant might leave in the thermal atomic layer deposition of Al3Sc on itself. The slab was cut from the crystal at rev-vdW-DF2's lattice (a = 4.094 Å), and is 7.3 Å thick, with its lowest 50% of atoms held and Al and Sc outermost. In rev-vdW-DF2 it had the lowest surface energy of 9 endings of 5 low-index faces that aren't polar, each in its smallest cell, at chemical potentials midway between those of the film's equilibria with its two neighbouring solids. In rev-vdW-DF2's tests of this slab with Cl, CO and an adatom, a finer k-mesh than the energies' moved an energy of adsorption by up to 0.03 eV (2.3%), a wider cell (where the site was the same) by 0.04 eV (2.8%), and more held layers by 0.11 eV (7.6%), where the percentages are of those energies' mean size.", "method": "Plane-wave PAW DFT in our DFT code. rev-vdW-DF2 made the structures and vibrations, from starts that learned potentials proposed, and r²SCAN+rVV10, optB88-vdW and RPBE are single points on those structures. optB88-vdW is close kin to rev-vdW-DF2, so their agreement shows little, and RPBE has no dispersion, so it binds large fragments too weakly. A star marks what is adsorbed. Each fragment is alone in its cell on a clean face, where a film that grows is crowded and rough. Energies are electronic, with no zero-point energy unless they say so. The slab is Al48Sc16, with its lowest 32 atoms held, in a cell of 1.16 nm² by 22.5 Å, with a dipole correction. Its k-mesh is 2×2 shifted for structures and 3×3 shifted for energies, which are extrapolated from a Gaussian smearing of 0.2 eV. Each energy had a search for lower electronic states. rev-vdW-DF2's also tested for a magnet, and the other methods have spin only where it found one. Wavenumbers are with the slab held still, so by the reduced mass the stretch of a bond to one of its atoms is too low, by up to about half where that atom is much the lighter. Reactants and products are each at their lowest found, and apart, from runs that aren't among those timed here. Atoms count as bonded within 1.22 times the sum of their covalent radii plus 0.1 Å, and hollows of different stacking aren't told apart.", "search": "The learned potential PET-MAD began 18 scans and 40 guesses with the bonds half made, and refined the lowest, which it also tried at 24 other places. Another learned potential climbed from 32 copies of the lowest tops. DFT tried 4 of the lowest paths, and a lower one may exist. Moves between sites and conformers are taken to be faster than the step. One calculator jumped between all these structures, which is the likely cause of any warning on its trajectory's energy.", "known_errors": ["Against 15 barriers of small molecules on Ru, Rh, Ir and NiAl, derived from measurements (three are those of functionals that match molecular beams, one of them RPBE), the mean absolute error was 0.41 eV (46% of the mean size) in rev-vdW-DF2, 0.50 (55%) in r²SCAN+rVV10, 0.35 (39%) in optB88-vdW and 0.16 (18%) in RPBE. On average rev-vdW-DF2 put the 7 from the gas 0.56 eV (77%) too low, the 5 splittings on the surface 0.29 eV (31%) too low and the 3 recombinations 0.28 eV (22%) too high. In rev-vdW-DF2, 29 differences between them of over 0.2 eV (0.87 on average) were 58% off, and 86% had the right sign. So rev-vdW-DF2 missed our pass mark (0.2 eV and 25%, with differences under 50% off and 85% right in sign). RPBE met it. Trends between faces are barely tested. No measured case had a halogen, a precursor or a large ligand, or was on Mo or a silicide.", "No measured case had B, Si, P, a bare cluster or a C–C scission, and the error in an energy of formation grows with each atom.", "A random 162 steps were searched again on PET-MAD alone, about three times as hard and from another seed. In rev-vdW-DF2 its top was over 0.1 eV lower (about 14% of a typical barrier) in 24, and that much higher in 11. Only 10 of the lower ones were converged saddles that lead to the products, and those were at most 0.5 eV lower.", "As a test of the program alone, VASP made r²SCAN+rVV10 single points on the same structures for 1099 steps of smaller fragments without spin. Its barriers differed from our DFT code's by a mean 0.004 eV (0.6% of their mean size), and by at most 0.03."], "outcome": "The top is a saddle that was converged on DFT's forces, with a negative curvature along its mode. DFT relaxations from its two sides gave the structures before and after it. Those could stop at 0.05 eV/Å, so either may be a shelf and no true minimum.", "top_above_the_reactants_eV": {"rev-vdW-DF2": 1.41, "r²SCAN+rVV10": 1.45, "optB88-vdW": 1.3, "RPBE": 1.71, "range": "0.41 eV, 28% of their mean size (0.15 eV without RPBE)"}, "reaction_energy_eV": {"rev-vdW-DF2": -0.41, "r²SCAN+rVV10": -0.43, "optB88-vdW": -0.45, "RPBE": -0.18, "range": "0.27 eV, 73% of their mean size (0.04 eV without RPBE)", "signs": "agree"}, "rates": {"about": "By transition-state theory, at kT/h over the highest in free energy of the top and the two sides, with no tunnelling, diffusion or count of equivalent paths. Where two fragments meet, a constant is per site, and is to be multiplied by both coverages. The adsorbate's atoms vibrate harmonically on a rigid slab, with imaginary modes and those under 50 cm⁻¹ raised to that, which understates the entropy of what is loosely bound.", "°C": [200, 300, 400], "forward": {"rev-vdW-DF2_zero_point_change_to_the_top_eV": -0.06, "rev-vdW-DF2_prefactor_over_the_top_at_300_°C_per_s": "3.9e+12", "log10_rate_constant_per_s": {"rev-vdW-DF2": [-1.9, 0.7, 2.5], "r²SCAN+rVV10": [-2.2, 0.4, 2.2], "optB88-vdW": [-0.6, 1.7, 3.3], "RPBE": [-5.0, -1.9, 0.3], "range": [4.4, 3.6, 3.0], "range_without_RPBE": [1.6, 1.3, 1.1]}}, "backward": {"rev-vdW-DF2_zero_point_change_to_the_top_eV": -0.01, "rev-vdW-DF2_prefactor_over_the_top_at_300_°C_per_s": "4.4e+12", "log10_rate_constant_per_s": {"rev-vdW-DF2": [-6.7, -3.3, -0.9], "r²SCAN+rVV10": [-7.2, -3.7, -1.3], "optB88-vdW": [-5.9, -2.6, -0.3], "RPBE": [-7.3, -3.8, -1.4], "range": [1.4, 1.2, 1.1], "range_without_RPBE": [1.3, 1.1, 1.0]}}}, "in_rev-vdW-DF2": {"apart": {"chain-C6*": "C to 2 Al and 1 Sc (×2); C to 1 Sc (×2); C to 1 Al and 1 Sc; C to 1 Al", "C*": "C to 4 Al and 2 Sc", "CCCCC*": "C to 2 Al and 1 Sc (×2); C to 1 Al; C to 1 Al and 1 Sc; C to 1 Sc"}, "along_the_path": {"before": {"eV_against_the_top_on_the_structures_mesh": -1.08, "parting_C1–C2_Å": 1.33, "bonded": "C to 2 Al and 1 Sc (×2); C to 1 Al; C to 1 Al and 1 Sc (×2); C to 1 Sc"}, "top": {"eV_against_the_top_on_the_structures_mesh": 0.0, "parting_C1–C2_Å": 2.03, "bonded": "C to 3 Al and 2 Sc; C to 2 Al and 1 Sc (×2); C to 1 Al and 1 Sc (×2); C to 1 Sc"}, "after": {"eV_against_the_top_on_the_structures_mesh": -0.55, "parting_C1–C2_Å": 2.85, "bonded": "C to 3 Al and 2 Sc; C to 2 Al and 1 Sc (×2); C to 1 Al and 1 Sc (×3)"}}, "at_the_top": {"bonds_to_the_slab_Å": {"C1–Al(s)": [1.98, 2.01, 2.15], "C1–Sc(s)": [2.38, 2.48], "C2–Al(s)": [1.89, 2.39], "C2–Sc(s)": [2.46], "C3–Al(s)": [1.97], "C3–Sc(s)": [2.36], "C4–Al(s)": [2.02], "C4–Sc(s)": [2.36], "C5–Sc(s)": [2.27], "C6–Al(s)": [1.96, 2.21], "C6–Sc(s)": [2.39]}, "own_bonds_Å": {"C2–C3": 1.36, "C3–C4": 1.44, "C4–C5": 1.38, "C5–C6": 1.29}, "bader_charge_e": -5.91, "bader_charges_e": {"C1": -2.22, "C2": -0.85, "C3": -0.69, "C4": -0.6, "C5": -0.45, "C6": -1.09}, "work_function_eV": {"clean": 4.43, "with_it": 4.57}, "d_band_centre_of_the_bonded_atoms_when_clean_eV": 1.94, "largest_move_of_a_slab_atom_Å": 0.94, "wavenumbers_cm-1": "228i 233 260 283 322 352 370 372 457 465 494 572 630 709 966 1172 1423 1746", "structure_Å": "C1 0.00 0.00 0.10; C2 -0.32 1.53 1.40; C3 -1.60 1.99 1.37; C4 -2.19 3.29 1.50; C5 -1.42 4.42 1.65; C6 -0.63 5.35 1.23; Sc(s) -0.50 0.14 -2.33; Sc(s) 1.98 -1.29 -0.21; Al(s) -0.81 -1.80 0.11; Al(s) -2.06 0.62 0.03; Al(s) 1.42 1.29 0.69; Sc(s) -0.53 3.41 -0.17; Al(s) -3.65 3.53 0.13; Al(s) 0.81 6.09 0.13; Al(s) -2.17 6.27 -0.05"}}, "doubts": ["Some of these results are doubtful; see the notes after them."], "notes_on_the_results": {"doubts": ["C* has an atom of C sunk below the slab's outer ones, and lies 0.60 eV in rev-vdW-DF2 under its lowest pose without that. Sites under a face weren't sought, so another face's or fragment's may have been missed.", "The top moves an atom of the slab by 0.94 Å, so it doesn't simply lie on the face as that was cut."]}, "run_times": ["a search for a fragment's poses with the learned potential PET-MAD (70 atoms): 701 s on 16 vCPUs (Intel Xeon).", "a search for a step's saddles with the learned potential PET-MAD (70 atoms): 565 s on 16 vCPUs (Intel Xeon).", "rev-vdW-DF2 search for a saddle and its ends in our DFT code, with the learned potential PET-MAD choosing the steps, 2 runs (70 atoms): 242 to 572 s each on 16 vCPUs (AMD EPYC).", "rev-vdW-DF2 relaxation of a slab in our DFT code (64 atoms): 17 s on 16 vCPUs (AMD EPYC).", "rev-vdW-DF2 single point on a slab in our DFT code, with a search for lower electronic states, 3 runs (64 to 70 atoms): 12 to 246 s each on 16 vCPUs (AMD EPYC, Intel Xeon).", "r²SCAN+rVV10 single point on a slab in our DFT code, with a search for lower electronic states, 2 runs (64 to 70 atoms): 69 to 481 s each on 16 vCPUs (AMD EPYC, Intel Xeon).", "optB88-vdW single point on a slab in our DFT code, with a search for lower electronic states, 2 runs (64 to 70 atoms): 29 to 38 s each on 16 vCPUs (AMD EPYC).", "RPBE single point on a slab in our DFT code, with a search for lower electronic states, 2 runs (64 to 70 atoms): 25 to 66 s each on 16 vCPUs (AMD EPYC, Intel Xeon).", "searches for saddles and their ends with a learned potential, and not DFT (70 atoms): 19 s on one shared H100.", "rev-vdW-DF2 force constants of an adsorbate by finite differences in our DFT code (70 atoms): 350 s on 16 vCPUs (Intel Xeon)."]}